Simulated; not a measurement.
{"formula": "MnAsO4", "space_group": "P2_1/c", "property": "electric field gradients and quadrupole couplings", "method": {"name": "r²SCAN+U (U = 1.7 eV on Mn)", "program": "dft", "known_error": "In our tests on 74 crystals, none a known magnet or with a U, 83 quadrupole couplings lay typically 10% from the measured ones, but small ones can be far off, and in four salts with nearly degenerate d orbitals Fe's Mössbauer splittings were mostly 1.6 to 3 times too large."}, "notes": ["The gradients are for atoms at rest. Vzz is the tensor's principal value of largest size. A coupling is the size of eQVzz/h, for the isotope's tabulated quadrupole moment Q (Stone, IAEA, INDC(NDS)-0833, 2021). A site's number counts its element's sites in the structure's order.", "The gradients are those of the magnetic state, whose order, uneven filling of the orbitals or slight distortion can give a site a gradient or an asymmetry that the structure's symmetry forbids. Where it makes a site's atoms differ, the largest is given. An NQR line leaves out the hyperfine field of that order, which would split it.", "The remaining notes are on the crystal's structure and ground state.", "In our tests on oxides, the gap in r²SCAN with a U missed measured ones by 0.5 eV on average, and was about as often too wide as too narrow.", "r²SCAN+U can choose the wrong magnetic order, or give one to a crystal that really has none."], "caution": "Some of these results are doubtful; see the notes after them.", "structure": {"cell": {"a": 4.806, "b": 8.964, "c": 7.993, "beta": 122.96}, "sites": [["Mn", "2a", 0, 0, 0], ["Mn", "2d", 0.5, 0, 0.5], ["As", "4e", 0.1825, 0.18, 0.7186], ["O", "4e", 0.1438, 0.1303, 0.2273], ["O", "4e", 0.1734, 0.6238, 0.9871], ["O", "4e", 0.2458, 0.1225, 0.9367], ["O", "4e", 0.4871, 0.6209, 0.7858]], "relaxed_in": "r²SCAN+U (U = 1.7 eV on Mn)", "starting_structure": "a measured one from the Crystallography Open Database"}, "values": {"sites": {"Mn1": {"Vzz_1e21_V_per_m2": -3.7, "asymmetry": 0.75, "isotope": "55Mn", "quadrupole_coupling_size_MHz": 29.5, "highest_NQR_line_MHz": 8.13}, "Mn2": {"Vzz_1e21_V_per_m2": -2.32, "asymmetry": 0.2, "isotope": "55Mn", "quadrupole_coupling_size_MHz": 18.5, "highest_NQR_line_MHz": 5.52}, "As": {"Vzz_1e21_V_per_m2": 2.27, "asymmetry": 0.97, "isotope": "75As", "quadrupole_coupling_size_MHz": 17.1, "highest_NQR_line_MHz": 9.78}, "O1": {"Vzz_1e21_V_per_m2": 12.6, "asymmetry": 0.73, "isotope": "17O", "quadrupole_coupling_size_MHz": 7.77, "highest_NQR_line_MHz": 2.15}, "O2": {"Vzz_1e21_V_per_m2": 13.3, "asymmetry": 0.61, "isotope": "17O", "quadrupole_coupling_size_MHz": 8.24, "highest_NQR_line_MHz": 2.33}, "O3": {"Vzz_1e21_V_per_m2": 13.3, "asymmetry": 0.45, "isotope": "17O", "quadrupole_coupling_size_MHz": 8.23, "highest_NQR_line_MHz": 2.38}, "O4": {"Vzz_1e21_V_per_m2": 13.8, "asymmetry": 0.56, "isotope": "17O", "quadrupole_coupling_size_MHz": 8.52, "highest_NQR_line_MHz": 2.42}}}, "ground_state": {"method": "r²SCAN+U", "program": "dft", "energy_above_hull_meV_per_atom": 0, "magnetic_order": "ferromagnetic"}, "notes_on_the_results": {"notes": ["By Löwdin's projections, As's p orbital along the axis of Vzz holds 0.67 electrons, and the two across it 0.65 each on average. These counts move charge from anions to cations, so they compare only between sites with like neighbours, and to about 0.03 electron. In our tests an imbalance of under 0.2 electron followed the gradient poorly.", "Where the asymmetry is near 1, Vzz's sign and axis say little.", "The remaining notes are on the crystal's structure and ground state.", "The electrons with a U may settle in several states, and this is the lowest that a search found in this cell."]}, "run_times": {"this_property": ["r²SCAN+U single point with electric field gradients (24 atoms, 160 k-points, spin-polarised): 38 s on 16 vCPUs (AMD EPYC).", "r²SCAN+U single point (24 atoms, 160 k-points, spin-polarised): 45 s on 16 vCPUs (AMD EPYC).", "Together these used 22 vCPU-minutes."]}}